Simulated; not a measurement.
{"series": "Crystals in Fm-3m with 1 Sc and 1 X in the primitive cell: Hall coefficients", "what_changes": "the element X, and at times its site or the structure's type", "about": "These values are gathered from the members' own records, and the series may have further members that aren't given here. A pair of members is compared in the methods that have both. The methods disagree on it if two put it in opposite orders, each by more than any stated margin, and it's otherwise too close to tell if one is within that margin. Signs are counted likewise. A percentage is null where the mean size is within the margin. Agreement between methods doesn't show that they're right.", "quantities": [{"quantity": "the mean weak-field Hall coefficient at 295 K, for equal mean free paths, in 1e-10 m³/C", "methods_and_checks": ["Plane-wave PAW DFT, on perfect crystals at zero pressure, some of which may really be disordered, or stable only at another pressure or temperature. The main method is r²SCAN. Every method takes the main one's 0 K lattice. The transport is semiclassical, and the scattering isn't calculated: all states are assumed to have equal paths. The mean is a third of the Hall tensor's trace, and is negative for electrons. Our Hall coefficients missed their lab check, which was fixed beforehand for equal paths. In 15 nonmagnetic compounds at room temperature, two of them silicides and none an aluminide, the main method's differed from the measured ones by a median 59%, with one sign wrong, and 5 of 14 elements' signs were wrong too. For equal times the compounds' differed by 57%, with no sign wrong. With the phonons' own scattering they differed by 39%, with no sign wrong, in the 14 that gave a value. Most of the measurements are of films or were read off figures, and three doubtful ones were left out. Other studies of three of our worst misses, which we looked for only afterwards, differ from those used by up to tenfold and lie nearer to ours, so these figures may overstate our errors up to twofold."], "members": [{"member": "ScP (Fm-3m)", "note": "The mean Hall coefficient's sign depends on the scattering: r²SCAN's for equal paths is the opposite of that for the phonons' own scattering in PBEsol, and so may be wrong. In r²SCAN its bands' parts of the mean Hall coefficient for equal paths nearly cancel, so unequal scattering could change even its sign.", "r²SCAN": -5.6, "PBEsol": -4.25, "LAK": -7.26, "HSE06": -7.52}, {"member": "ScS (Fm-3m)", "r²SCAN": -1.76, "PBEsol": -1.76, "LAK": -1.76, "HSE06": -1.79}, {"member": "ScAs (Fm-3m)", "note": "The mean Hall coefficient's sign depends on the scattering: r²SCAN's for equal paths is the opposite of that for equal times and the phonons' own scattering in r²SCAN, PBEsol and RPBE, and so may be wrong. In r²SCAN its bands' parts of the mean Hall coefficient for equal paths nearly cancel, so unequal scattering could change even its sign.", "r²SCAN": -6.21, "PBEsol": -4.59, "LAK": -6.96, "HSE06": -7.71, "r²SCAN with spin–orbit coupling": -6.77}, {"member": "ScSe (Fm-3m)", "note": "Its lattice has imaginary harmonic phonons at 295 K in RPBE, of up to 5.2i meV. Whether the real crystal keeps this structure wasn't calculated.", "r²SCAN": -2.0, "PBEsol": -2.03, "LAK": -1.98, "HSE06": -2.03, "r²SCAN with spin–orbit coupling": -1.99}, {"member": "ScSb (Fm-3m)", "note": "Dispersion may matter to its structure, and was left out, so any weakly bound layers or chains may lie too far apart. The mean Hall coefficient's sign depends on the scattering: r²SCAN's for equal paths is the opposite of that for equal times and the phonons' own scattering in r²SCAN, PBEsol and RPBE, and so may be wrong. In r²SCAN its bands' parts of the mean Hall coefficient for equal paths nearly cancel, so unequal scattering could change even its sign.", "r²SCAN": -5.65, "PBEsol": -4.5, "LAK": -5.33, "HSE06": -6.53, "r²SCAN with spin–orbit coupling": -6.83}, {"member": "ScBi (Fm-3m)", "note": "Dispersion may matter to its structure, and was left out, so any weakly bound layers or chains may lie too far apart. The mean Hall coefficient's sign depends on the scattering: r²SCAN's for equal paths is the opposite of that for equal times and the phonons' own scattering in r²SCAN, PBEsol and RPBE, and so may be wrong. In r²SCAN its bands' parts of the mean Hall coefficient for equal paths nearly cancel, so unequal scattering could change even its sign.", "r²SCAN": -6.4, "PBEsol": -4.96, "LAK": -5.81, "HSE06": -7.36, "r²SCAN with spin–orbit coupling": -9.2}], "agreement": {"margin": 0.05, "all methods": {"on_each_member's_sign": {"agree": 6, "disagree": 0}, "on_each_pair's_order": {"agree": 10, "disagree": 5}}, "PBEsol against r²SCAN": {"on_each_member's_sign": {"agree": 6, "disagree": 0}, "on_each_pair's_order": {"agree": 14, "disagree": 0, "too_close_to_tell": 1}, "mean_difference": 0.922, "mean_absolute_difference_as_percent_of_the_mean_size": 20.2, "mean_absolute_difference_in_changes_between_members_as_percent_of_their_mean_size": 35.6}, "LAK against r²SCAN": {"on_each_member's_sign": {"agree": 6, "disagree": 0}, "on_each_pair's_order": {"agree": 11, "disagree": 3, "too_close_to_tell": 1}, "mean_difference": -0.247, "mean_absolute_difference_as_percent_of_the_mean_size": 12.1, "mean_absolute_difference_in_changes_between_members_as_percent_of_their_mean_size": 40.4}, "HSE06 against r²SCAN": {"on_each_member's_sign": {"agree": 6, "disagree": 0}, "on_each_pair's_order": {"agree": 12, "disagree": 2, "too_close_to_tell": 1}, "mean_difference": -0.887, "mean_absolute_difference_as_percent_of_the_mean_size": 19.3, "mean_absolute_difference_in_changes_between_members_as_percent_of_their_mean_size": 38.9}, "r²SCAN with spin–orbit coupling against r²SCAN": {"on_each_member's_sign": {"agree": 4, "disagree": 0}, "on_each_pair's_order": {"agree": 5, "disagree": 1}, "mean_difference": -1.13, "mean_absolute_difference_as_percent_of_the_mean_size": 22.5, "mean_absolute_difference_in_changes_between_members_as_percent_of_their_mean_size": 65.8}}}, {"quantity": "the mean weak-field Hall coefficient at 295 K, for equal relaxation times, in 1e-10 m³/C", "methods_and_checks": ["Plane-wave PAW DFT, on perfect crystals at zero pressure, some of which may really be disordered, or stable only at another pressure or temperature. The main method is r²SCAN. Every method takes the main one's 0 K lattice. The transport is semiclassical, and the scattering isn't calculated: all states are assumed to have equal times. The mean is a third of the Hall tensor's trace, and is negative for electrons. Our Hall coefficients missed their lab check, which was fixed beforehand for equal paths. In 15 nonmagnetic compounds at room temperature, two of them silicides and none an aluminide, the main method's differed from the measured ones by a median 59%, with one sign wrong, and 5 of 14 elements' signs were wrong too. For equal times the compounds' differed by 57%, with no sign wrong. With the phonons' own scattering they differed by 39%, with no sign wrong, in the 14 that gave a value. Most of the measurements are of films or were read off figures, and three doubtful ones were left out. Other studies of three of our worst misses, which we looked for only afterwards, differ from those used by up to tenfold and lie nearer to ours, so these figures may overstate our errors up to twofold."], "members": [{"member": "ScP (Fm-3m)", "note": "The mean Hall coefficient's sign depends on the scattering: r²SCAN's for equal paths is the opposite of that for the phonons' own scattering in PBEsol, and so may be wrong. In r²SCAN its bands' parts of the mean Hall coefficient for equal paths nearly cancel, so unequal scattering could change even its sign.", "r²SCAN": -0.889, "PBEsol": -2.67, "LAK": 1.54, "HSE06": 0.375}, {"member": "ScS (Fm-3m)", "r²SCAN": -1.77, "PBEsol": -1.76, "LAK": -1.78, "HSE06": -1.78}, {"member": "ScAs (Fm-3m)", "note": "The mean Hall coefficient's sign depends on the scattering: r²SCAN's for equal paths is the opposite of that for equal times and the phonons' own scattering in r²SCAN, PBEsol and RPBE, and so may be wrong. In r²SCAN its bands' parts of the mean Hall coefficient for equal paths nearly cancel, so unequal scattering could change even its sign.", "r²SCAN": 4.19, "PBEsol": -0.055, "LAK": 6.23, "HSE06": 6.71, "r²SCAN with spin–orbit coupling": 0.934}, {"member": "ScSe (Fm-3m)", "note": "Its lattice has imaginary harmonic phonons at 295 K in RPBE, of up to 5.2i meV. Whether the real crystal keeps this structure wasn't calculated.", "r²SCAN": -2.0, "PBEsol": -2.0, "LAK": -2.0, "HSE06": -2.0, "r²SCAN with spin–orbit coupling": -2.0}, {"member": "ScSb (Fm-3m)", "note": "Dispersion may matter to its structure, and was left out, so any weakly bound layers or chains may lie too far apart. The mean Hall coefficient's sign depends on the scattering: r²SCAN's for equal paths is the opposite of that for equal times and the phonons' own scattering in r²SCAN, PBEsol and RPBE, and so may be wrong. In r²SCAN its bands' parts of the mean Hall coefficient for equal paths nearly cancel, so unequal scattering could change even its sign.", "r²SCAN": 7.35, "PBEsol": 2.08, "LAK": 5.79, "HSE06": 10.9, "r²SCAN with spin–orbit coupling": 2.07}, {"member": "ScBi (Fm-3m)", "note": "Dispersion may matter to its structure, and was left out, so any weakly bound layers or chains may lie too far apart. The mean Hall coefficient's sign depends on the scattering: r²SCAN's for equal paths is the opposite of that for equal times and the phonons' own scattering in r²SCAN, PBEsol and RPBE, and so may be wrong. In r²SCAN its bands' parts of the mean Hall coefficient for equal paths nearly cancel, so unequal scattering could change even its sign.", "r²SCAN": 15.9, "PBEsol": 6.99, "LAK": 11.8, "HSE06": 21.1, "r²SCAN with spin–orbit coupling": 2.92}], "agreement": {"margin": 0.05, "all methods": {"on_each_member's_sign": {"agree": 4, "disagree": 2}, "on_each_pair's_order": {"agree": 12, "disagree": 3}}, "PBEsol against r²SCAN": {"on_each_member's_sign": {"agree": 5, "disagree": 1}, "on_each_pair's_order": {"agree": 13, "disagree": 2}, "mean_difference": -3.37, "mean_absolute_difference_as_percent_of_the_mean_size": 63.0, "mean_absolute_difference_in_changes_between_members_as_percent_of_their_mean_size": 51.6}, "LAK against r²SCAN": {"on_each_member's_sign": {"agree": 5, "disagree": 1}, "on_each_pair's_order": {"agree": 14, "disagree": 1}, "mean_difference": -0.2, "mean_absolute_difference_as_percent_of_the_mean_size": 31.6, "mean_absolute_difference_in_changes_between_members_as_percent_of_their_mean_size": 35.6}, "HSE06 against r²SCAN": {"on_each_member's_sign": {"agree": 5, "disagree": 1}, "on_each_pair's_order": {"agree": 15, "disagree": 0}, "mean_difference": 2.09, "mean_absolute_difference_as_percent_of_the_mean_size": 39.1, "mean_absolute_difference_in_changes_between_members_as_percent_of_their_mean_size": 31.1}, "r²SCAN with spin–orbit coupling against r²SCAN": {"on_each_member's_sign": {"agree": 4, "disagree": 0}, "on_each_pair's_order": {"agree": 6, "disagree": 0}, "mean_difference": -5.38, "mean_absolute_difference_as_percent_of_the_mean_size": 73.1, "mean_absolute_difference_in_changes_between_members_as_percent_of_their_mean_size": 72.0}}}, {"quantity": "the mean weak-field Hall coefficient at 295 K, for the phonons' own scattering, in 1e-10 m³/C", "methods_and_checks": ["Plane-wave PAW DFT, on perfect crystals at zero pressure, some of which may really be disordered, or stable only at another pressure or temperature. The main method is r²SCAN. The linearised Boltzmann equation was solved at 295 K, at each functional's own 0 K lattice and without spin–orbit coupling, with harmonic phonons and their couplings from density-functional perturbation theory. It leaves out thermal expansion, anharmonicity, defects and all other scattering. The mean is a third of the Hall tensor's trace, and is negative for electrons. Our Hall coefficients missed their lab check, which was fixed beforehand for equal paths. In 15 nonmagnetic compounds at room temperature, two of them silicides and none an aluminide, the main method's differed from the measured ones by a median 59%, with one sign wrong, and 5 of 14 elements' signs were wrong too. For equal times the compounds' differed by 57%, with no sign wrong. With the phonons' own scattering they differed by 39%, with no sign wrong, in the 14 that gave a value. Most of the measurements are of films or were read off figures, and three doubtful ones were left out. Other studies of three of our worst misses, which we looked for only afterwards, differ from those used by up to tenfold and lie nearer to ours, so these figures may overstate our errors up to twofold."], "members": [{"member": "ScP (Fm-3m)", "note": "In r²SCAN and RPBE the program puts the Hall tensor's numerical error at over 5%. With the phonons' scattering, the methods disagree on the mean Hall coefficient's sign.", "r²SCAN": -1.32, "PBEsol": 0.873, "RPBE": -0.391}, {"member": "ScS (Fm-3m)", "note": "In RPBE the program warned that its phonons hadn't converged with their meshes.", "r²SCAN": -1.51, "PBEsol": -1.54, "RPBE": -1.4}, {"member": "ScAs (Fm-3m)", "note": "In r²SCAN the program puts the Hall tensor's numerical error at over 5%.", "r²SCAN": 0.631, "PBEsol": 1.94, "RPBE": 1.62}, {"member": "ScSe (Fm-3m)", "note": "Its lattice has imaginary harmonic phonons at 295 K in RPBE, of up to 5.2i meV. Whether the real crystal keeps this structure wasn't calculated. In r²SCAN its mean free path is only a few atomic spacings, where the Boltzmann equation is unreliable. In r²SCAN the program warned that its phonons hadn't converged with their meshes. There's no value in RPBE.", "r²SCAN": -1.17, "PBEsol": -1.78}, {"member": "ScSb (Fm-3m)", "note": "Dispersion may matter to its structure, and was left out, so any weakly bound layers or chains may lie too far apart.", "r²SCAN": 4.17, "PBEsol": 3.87, "RPBE": 4.66}, {"member": "ScBi (Fm-3m)", "note": "Dispersion may matter to its structure, and was left out, so any weakly bound layers or chains may lie too far apart.", "r²SCAN": 9.27, "PBEsol": 7.54, "RPBE": 9.9}], "agreement": {"margin": 0.05, "all methods": {"on_each_member's_sign": {"agree": 5, "disagree": 1}, "on_each_pair's_order": {"agree": 13, "disagree": 2}}, "PBEsol against r²SCAN": {"on_each_member's_sign": {"agree": 5, "disagree": 1}, "on_each_pair's_order": {"agree": 13, "disagree": 2}, "mean_difference": 0.139, "mean_absolute_difference_as_percent_of_the_mean_size": 34.2, "mean_absolute_difference_in_changes_between_members_as_percent_of_their_mean_size": 35.5}, "RPBE against r²SCAN": {"on_each_member's_sign": {"agree": 5, "disagree": 0}, "on_each_pair's_order": {"agree": 10, "disagree": 0}, "mean_difference": 0.63, "mean_absolute_difference_as_percent_of_the_mean_size": 18.6, "mean_absolute_difference_in_changes_between_members_as_percent_of_their_mean_size": 8.1}}}, {"quantity": "the transverse magnetoresistance at 295 K, in 10 T and for a path of 10 nm, in %", "methods_and_checks": ["Plane-wave PAW DFT, on perfect crystals at zero pressure, some of which may really be disordered, or stable only at another pressure or temperature. The main method is r²SCAN. Every method takes the main one's 0 K lattice. The transport is semiclassical, and the scattering isn't calculated: all states are assumed to have equal paths. It's a mean over three axes at right angles, and has no lab check."], "members": [{"member": "ScP (Fm-3m)", "r²SCAN": 1.3, "PBEsol": 1.0, "LAK": 1.5, "HSE06": 1.5}, {"member": "ScS (Fm-3m)", "r²SCAN": 0.76, "PBEsol": 0.74, "LAK": 0.77, "HSE06": 0.73}, {"member": "ScAs (Fm-3m)", "r²SCAN": 1.3, "PBEsol": 1.1, "LAK": 1.4, "HSE06": 1.5, "r²SCAN with spin–orbit coupling": 1.2}, {"member": "ScSe (Fm-3m)", "note": "Its lattice has imaginary harmonic phonons at 295 K in RPBE, of up to 5.2i meV. Whether the real crystal keeps this structure wasn't calculated.", "r²SCAN": 0.72, "PBEsol": 0.74, "LAK": 0.68, "HSE06": 0.74, "r²SCAN with spin–orbit coupling": 0.67}, {"member": "ScSb (Fm-3m)", "note": "Dispersion may matter to its structure, and was left out, so any weakly bound layers or chains may lie too far apart.", "r²SCAN": 1.2, "PBEsol": 1.1, "LAK": 1.2, "HSE06": 1.4, "r²SCAN with spin–orbit coupling": 1.1}, {"member": "ScBi (Fm-3m)", "note": "Dispersion may matter to its structure, and was left out, so any weakly bound layers or chains may lie too far apart.", "r²SCAN": 1.3, "PBEsol": 1.2, "LAK": 1.2, "HSE06": 1.4, "r²SCAN with spin–orbit coupling": 1.0}], "agreement": {"margin": 0.01, "all methods": {"on_each_member's_sign": {"agree": 6, "disagree": 0}, "on_each_pair's_order": {"agree": 8, "disagree": 5, "too_close_to_tell": 2}}, "PBEsol against r²SCAN": {"on_each_member's_sign": {"agree": 6, "disagree": 0}, "on_each_pair's_order": {"agree": 9, "disagree": 1, "too_close_to_tell": 5}, "mean_difference": -0.117, "mean_absolute_difference_as_percent_of_the_mean_size": 11.2, "mean_absolute_difference_in_changes_between_members_as_percent_of_their_mean_size": 46.3}, "LAK against r²SCAN": {"on_each_member's_sign": {"agree": 6, "disagree": 0}, "on_each_pair's_order": {"agree": 11, "disagree": 0, "too_close_to_tell": 4}, "mean_difference": 0.0283, "mean_absolute_difference_as_percent_of_the_mean_size": 6.8, "mean_absolute_difference_in_changes_between_members_as_percent_of_their_mean_size": 41.8}, "HSE06 against r²SCAN": {"on_each_member's_sign": {"agree": 6, "disagree": 0}, "on_each_pair's_order": {"agree": 10, "disagree": 0, "too_close_to_tell": 5}, "mean_difference": 0.115, "mean_absolute_difference_as_percent_of_the_mean_size": 11.4, "mean_absolute_difference_in_changes_between_members_as_percent_of_their_mean_size": 38.7}, "r²SCAN with spin–orbit coupling against r²SCAN": {"on_each_member's_sign": {"agree": 4, "disagree": 0}, "on_each_pair's_order": {"agree": 4, "disagree": 1, "too_close_to_tell": 1}, "mean_difference": -0.137, "mean_absolute_difference_as_percent_of_the_mean_size": 12.2, "mean_absolute_difference_in_changes_between_members_as_percent_of_their_mean_size": 40.8}}}]}